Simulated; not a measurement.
{"formula": "Fe6ZnInN2", "space_group": "R-3m", "property": "magnetocrystalline anisotropy and orbital moments", "method": {"name": "r²SCAN with spin–orbit coupling, in the projected form, by second variation, summed by tetrahedra, without the spins' canting", "program": "dft", "known_error": "On 20 ferromagnetic metals in our tests, given their measured structures and orders, it had the measured easy direction for 16 and the anisotropy constant within a factor of two for 10, but another order can reverse its sign. r²SCAN has no unique form for spins that can tilt. On 60 random magnets with small cells, in the DFT code but with smearing, older PAW data and coarser k-meshes, the spin–orbit part in its multicollinear form, which we trust less, differed from the projected form's by a median of 21%, and had the other sign for 6."}, "notes": ["The remaining notes are on the crystal's structure and ground state.", "r²SCAN can give a metal moments that are too large, or that the real one lacks, and can choose the wrong order."], "caution": "The crystal's structure or ground state is in some doubt; see the notes after the results.", "values": {"anisotropy_constant_MJ_per_m3": 1.13, "anisotropy_energy_meV_per_magnetic_atom": 0.14, "easy_axis": "c", "direction_is_clear_of_the_k_point_error": true, "orbital_moments_μB": {"spins along c": {"Fe1": 0.067, "Fe2": 0.065, "In": -0.005}, "spins along a": {"Fe1": 0.056, "Fe2": 0.055, "In": 0.001}}}, "structure": {"cell": {"a": 5.387, "c": 13.877}, "sites": [["Fe", "9d", 0.5, 0, 0.5], ["Fe", "9e", 0.5, 0, 0], ["Zn", "3a", 0, 0, 0], ["In", "3b", 0, 0, 0.5], ["N", "6c", 0, 0, 0.2502]], "relaxed_in": "r²SCAN", "starting_structure": "a calculated one, made by putting other elements into a structure from the Materials Project or the Crystallography Open Database and relaxing it with the learned potential PET-OMat"}, "ground_state": {"method": "r²SCAN", "program": "dft", "energy_above_hull_meV_per_atom": 65, "magnetic_order": "ferrimagnetic"}, "notes_on_the_results": {"notes": ["In the calculated order, spins are parallel out to 2.69 Å, and opposed in all of the Fe1–Fe2 pairs at 2.79 Å and in all at 3.88 Å. An element's sites are numbered as they come in the structure. The real crystal's pattern can be another.", "Spin–orbit coupling is added to the collinear state by second variation. In r²SCAN the spin moments within atomic spheres are Fe1 2.34, Fe2 −2.30 μB.", "The easy axis is c. Spins at right angles to it, along a, cost 0.136 meV per magnetic atom more, so K = 1.13 MJ/m³, to within about 0.06 from the k-points and how they are summed.", "In meV per magnetic atom, the energy along a less that along c is made of +0.207 from spin–orbit coupling in second variation with smearing, +0.014 from removing the smearing and −0.084 from the dipolar fields between the atoms (without a sample's shape). Half the change in each element's spin–orbit energy is Fe +0.239, Zn −0.004, In −0.034, N +0.002. That splits what two elements cause together equally between them, and would add up to the first part if second order were exact.", "Orbital moments are means over a site's atoms, projected on orthogonalised (Löwdin) atomic orbitals, in second variation, and positive where parallel to the atom's spin.", "The dipolar part is summed over the spin density of the run without spin–orbit coupling. It leaves out each atom's field on itself, taking an atom to be all the points that lie nearest to it. With touching spheres as the atoms, it would be −0.080 meV per magnetic atom, in place of −0.084.", "In its projected form, r²SCAN sees the spin density only along the direction that is being tested, so a tilt of the spins away from that direction has no exchange field. Symmetry lets the spins cant when they lie along some of these directions. The projected form leaves out the energy of that canting, which can exceed the whole anisotropy, and reverse its sign.", "The finest k-mesh has 2,744 points. The directions' energies are summed on it by tetrahedra, which have no smearing but converge more slowly with the k-mesh. The density, the spin and orbital moments and the elements' shares have a Gaussian smearing of 0.1 eV. The PAW data and the cutoff, of 561 eV, are the defaults of the DFT code.", "The anisotropy is for 0 K, and includes the dipolar energy. We haven't tested the orbital moments against measurements. The anisotropy belongs to the distorted crystal, and can be quite different in space group Fm-3m, with which the relaxation began.", "The remaining notes are on the crystal's structure and ground state.", "The crystal's relaxation began in space group Fm-3m with 10 atoms in the primitive cell, and didn't keep that symmetry.", "Against the structure on which the magnetic orders were first compared, the lowest one's relaxation strains the crystal by up to 4.1%."]}, "run_times": {"this_property": ["r²SCAN single point (10 atoms, 7×7×7 k-mesh, spin-polarised): 28 s on 4 vCPUs (Intel Xeon).", "NumPy and SciPy, dipolar sum over the spin density: 8 s on 4 vCPUs (Intel Xeon).", "r²SCAN single point with force-theorem magnetic anisotropy, continued from the converged state (10 atoms, 7×7×7 k-mesh, 14×14×14 k-mesh for the non-self-consistent bands, spin-polarised): 2.8 min on 4 vCPUs (Intel Xeon).", "Together these used 14 vCPU-minutes."]}}